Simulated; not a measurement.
{"material": "amorphous SiO₂/largely crystalline HfO₂ with an oxide layer of 50% Pr and 50% W", "family": "dipole layers between amorphous silica and largely crystalline hafnia", "design": {"dopant": "Pr", "codopant": "W", "share": 50}, "added_cations_1e14_per_cm2": {"Pr": 3.63, "W": 3.63}, "method": "Learned potentials made this structure. NEP89 quenched the two films, and PET-MAD relaxed them, and then, with every mass set to 25 u, melted the middle of the stack at 5000 K, held it at 3200 K for 4.5 ps, cooled it to 1400 K in 9 ps and then to 100 K, and relaxed it. r²SCAN in our DFT code at 500 eV (PAW, Γ point, dipole correction) then relaxed it for up to 12 steps, towards 0.12 eV/Å. Atoms tagged 0 stayed where the potentials put them, and those tagged 2 moved as one body. The undoped stacks' and crystalline oxides' values were calculated beforehand in our DFT code, with the same PAW files. A threshold shift is the vacuum step of a blank, which is the same stack with a layer of HfO₂, less this stack's. The learned potential is poor for open 4f shells, so it melted La in place of Pr, and only the DFT relaxation tells the two apart. There Pr is trivalent, with its 4f electrons held in the core, so their levels are left out of the gap.", "check_against_measurements": "This method missed its check: for six elements, differences between mean shifts were 0.32 V off, where 0.25 was allowed and predicting no change gives 0.44. That supports a large change's direction, and not its size. The other quantities are unchecked. No measured shift was compared for Pr. No measured shift was compared for W.", "limits": "There is no silicon channel, gate metal or fixed charge, and the layer was put at the interface by hand. The potentials have no explicit long-range electrostatics. PET-MAD's energies favour large dipoles more than r²SCAN's do, so it probably exaggerates differences between layers. The slab's free faces can set its gap. The melt's height is fixed by an assumed volume for each oxide, which the added thickness mostly repeats.", "note": "This is one small glass. Its step scatters from glass to glass by 0.6 to 1.2 V, depending on the layer, so only the mean of many is a prediction. A state's shares are as our DFT code divides it among the atoms, and another division would give other shares.", "caution": "Some of these results are doubtful; see the notes after them.", "zero_of_the_shifts": "The blank only adds HfO₂ to HfO₂, which should shift nothing, yet its vacuum step lies 0.26 ± 0.05 V from that of the stack with no layer, for an unknown cause. So the zero of these shifts is unsure by about that much, and those from the blank were mostly more negative than the measured ones.", "threshold_shift_of_all_cells_V": {"mean": -0.408, "standard_error": 0.081, "cells": 127, "mean_from_the_stack_with_no_layer": -0.145}, "r2SCAN": {"vacuum_step_hafnia_less_silica_eV": -1.126, "slab_gap_eV": 3.479, "highest_filled_state_shares": {"O": 0.94, "Si": 0.03, "Hf": 0.0, "Pr": 0.03, "W": 0.0}, "lowest_empty_state_shares": {"O": 0.38, "Si": 0.0, "Hf": 0.07, "Pr": 0.02, "W": 0.52}, "threshold_shift_V": 0.353, "largest_force_left_eV_per_angstrom": 0.098, "dopants": {"Pr": {"effective_coordination_number": 5.44, "oxygen_bond_angstrom": 2.395, "share_of_its_oxygens_on_Si": 0.5, "share_of_its_oxygens_on_Hf": 0.42}, "W": {"effective_coordination_number": 4.31, "oxygen_bond_angstrom": 1.826, "share_of_its_oxygens_on_Si": 0.06, "share_of_its_oxygens_on_Hf": 0.61}}, "Si_O_Si_bridges": 43, "oxygens_on_one_Si": 10, "O_O_bonds": 0}, "structure_from_the_learned_potentials": {"cell_angstrom": [10.5, 10.5, 30.0], "elements": "O O O O O O Si O O O O Si O Si O O O O O O Si Si O O O Si O O Si Si O O Si O O O Si Si O O O Si O Si O Si O O O O O Si Si Si O O Si Si O Si O Si O Si O O O Si O O O Si O O O Hf O O O Hf Hf Hf O O O Hf Hf O O O O O O O O O O O Hf O O Hf O Hf O Hf O O Hf Hf O O Hf O O Hf Hf Hf O O O O O Hf Hf Hf O O O O O O Hf O O O Hf Hf O O Hf Hf O O O Pr W O Pr O O O O O O Pr W O W O O O W O O O O O O Pr", "tags": "10001101011011010100010001101011110100110100101110011000110110110010001012112222121121221212222111111221211221212112211222212111121221121112221211111111111111111111111111", "positions_angstrom": [[10.245, 2.473, 11.534], [0.661, 9.747, 8.126], [6.392, 0.08, 5.861], [7.056, 6.276, 7.751], [5.602, 10.373, 15.139], [6.769, 4.374, 9.792], [3.548, 4.322, 8.373], [1.016, 1.564, 9.458], [1.014, 5.761, 5.503], [1.258, 9.936, 10.82], [5.479, 9.568, 10.772], [2.032, 4.522, 5.802], [4.038, 9.231, 12.993], [6.894, 9.311, 9.907], [0.21, 8.219, 6.008], [0.375, 4.103, 9.439], [8.786, 9.761, 6.851], [3.635, 5.377, 9.568], [6.623, 9.384, 8.275], [3.448, 2.837, 9.02], [7.683, 5.137, 8.682], [5.069, 8.506, 12.018], [4.848, 4.446, 7.404], [6.923, 8.059, 5.926], [3.56, 4.6, 5.15], [10.418, 5.678, 9.362], [5.112, 4.673, 11.702], [0.083, 6.417, 7.915], [1.436, 10.49, 9.345], [8.781, 2.547, 7.875], [7.315, 7.779, 10.345], [2.734, 5.541, 12.062], [10.148, 7.9, 13.7], [9.256, 1.095, 15.787], [0.452, 0.403, 5.748], [2.252, 2.573, 12.323], [10.4, 6.648, 6.304], [6.131, 1.59, 6.429], [8.843, 5.774, 9.634], [9.024, 7.932, 12.439], [1.228, 3.154, 5.353], [0.788, 2.996, 12.744], [7.602, 1.926, 6.988], [0.953, 1.858, 6.314], [4.496, 7.228, 11.188], [5.069, 4.354, 5.797], [7.538, 5.718, 12.015], [8.055, 10.256, 10.446], [7.208, 3.161, 12.283], [2.431, 1.623, 6.924], [10.278, 2.245, 7.368], [10.434, 2.641, 9.941], [6.589, 2.028, 13.3], [3.51, 1.493, 8.116], [5.62, 2.829, 5.477], [5.017, 1.381, 7.582], [7.616, 7.323, 11.884], [6.693, 4.456, 11.448], [8.871, 6.285, 5.818], [4.008, 5.704, 11.123], [0.695, 6.34, 10.602], [7.275, 6.494, 6.159], [6.436, 8.023, 12.768], [1.181, 5.916, 12.114], [2.263, 4.556, 7.414], [8.531, 4.134, 7.744], [8.929, 2.219, 9.44], [10.399, 9.663, 6.681], [6.222, 5.468, 5.404], [3.064, 0.186, 8.925], [0.955, 7.199, 13.036], [7.186, 9.444, 6.74], [7.581, 3.658, 17.251], [3.999, 10.324, 24.837], [2.521, 0.29, 14.828], [0.321, 0.388, 18.986], [9.235, 2.678, 22.836], [7.495, 7.884, 24.792], [7.501, 10.327, 24.84], [5.746, 3.925, 24.42], [5.735, 3.02, 20.753], [7.498, 1.267, 23.315], [5.75, 4.352, 18.911], [5.36, 6.956, 19.092], [3.996, 2.632, 24.787], [0.831, 1.191, 15.663], [4.001, 6.512, 23.314], [9.248, 0.148, 23.026], [2.192, 2.972, 15.594], [3.995, 5.075, 24.845], [9.043, 9.568, 18.919], [2.241, 2.671, 22.835], [0.501, 5.071, 24.85], [9.243, 7.925, 22.834], [5.75, 0.149, 23.023], [3.948, 4.028, 20.725], [7.507, 4.058, 20.566], [7.026, 0.878, 17.208], [2.173, 2.696, 20.751], [7.549, 6.902, 21.062], [7.551, 9.394, 20.921], [5.75, 9.177, 24.412], [5.744, 2.675, 22.832], [4.035, 5.584, 19.357], [7.496, 5.076, 24.849], [9.29, 2.92, 20.747], [9.688, 7.072, 14.974], [0.491, 2.629, 24.79], [9.245, 3.926, 24.424], [5.83, 8.098, 20.624], [5.75, 5.396, 23.03], [4.034, 1.518, 21.172], [7.498, 6.515, 23.32], [3.998, 6.732, 21.205], [5.809, 9.647, 19.173], [2.252, 9.174, 24.413], [0.502, 6.509, 23.317], [7.475, 0.32, 19.449], [2.257, 6.65, 19.238], [2.257, 7.921, 22.828], [7.49, 2.633, 24.793], [4.005, 7.882, 24.785], [9.249, 5.399, 23.038], [2.23, 8.022, 20.774], [3.998, 1.263, 23.312], [0.531, 5.517, 19.586], [7.922, 9.248, 15.745], [3.787, 9.258, 20.589], [0.446, 1.527, 21.143], [0.506, 7.88, 24.784], [3.6, 4.446, 17.393], [2.25, 5.393, 23.027], [9.249, 9.178, 24.418], [2.26, 1.143, 19.339], [0.491, 6.799, 21.238], [0.499, 10.32, 24.843], [9.194, 8.162, 20.628], [4.148, 0.338, 19.423], [7.443, 1.574, 21.159], [2.246, 0.145, 23.024], [0.497, 1.261, 23.317], [2.247, 3.925, 24.42], [0.788, 5.24, 17.123], [5.751, 7.924, 22.828], [3.977, 0.499, 17.256], [9.649, 8.061, 16.934], [3.945, 10.015, 15.684], [5.668, 1.747, 19.191], [5.437, 2.736, 16.893], [7.701, 6.314, 17.813], [6.572, 2.38, 14.921], [9.809, 7.031, 19.061], [3.696, 8.392, 16.155], [0.762, 2.282, 17.459], [0.726, 9.291, 20.275], [3.395, 0.69, 11.871], [7.624, 0.452, 15.527], [10.407, 9.478, 13.978], [7.614, 4.776, 18.594], [0.486, 4.076, 21.068], [0.472, 4.597, 12.764], [9.177, 1.599, 19.215], [1.842, 3.831, 17.15], [0.643, 10.16, 17.142], [0.219, 2.059, 13.936], [5.177, 1.611, 12.744], [7.676, 0.765, 13.519], [9.392, 4.353, 19.09], [1.906, 3.912, 19.1], [9.584, 0.066, 12.073]]}, "structure_after_r2SCAN": {"cell_angstrom": [10.5, 10.5, 30.0], "elements": "O O O O O O Si O O O O Si O Si O O O O O O Si Si O O O Si O O Si Si O O Si O O O Si Si O O O Si O Si O Si O O O O O Si Si Si O O Si Si O Si O Si O Si O O O Si O O O Si O O O Hf O O O Hf Hf Hf O O O Hf Hf O O O O O O O O O O O Hf O O Hf O Hf O Hf O O Hf Hf O O Hf O O Hf Hf Hf O O O O O Hf Hf Hf O O O O O O Hf O O O Hf Hf O O Hf Hf O O O Pr W O Pr O O O O O O Pr W O W O O O W O O O O O O Pr", "tags": "10001101011011010100010001101011110100110100101110011000110110110010001012112222121121221212222111111221211221212112211222212111121221121112221211111111111111111111111111", "positions_angstrom": [[10.192, 2.504, 11.456], [0.661, 9.747, 8.126], [6.392, 0.08, 5.861], [7.056, 6.276, 7.751], [5.635, 10.268, 14.899], [6.742, 4.403, 9.776], [3.548, 4.322, 8.373], [1.02, 1.559, 9.436], [1.014, 5.761, 5.503], [1.255, 9.95, 10.812], [5.422, 9.554, 10.782], [2.032, 4.522, 5.802], [4.067, 9.25, 13.082], [6.843, 9.324, 9.903], [0.21, 8.219, 6.008], [0.375, 4.1, 9.388], [8.786, 9.761, 6.851], [3.652, 5.386, 9.571], [6.623, 9.384, 8.275], [3.448, 2.837, 9.02], [7.683, 5.137, 8.682], [5.065, 8.514, 12.041], [4.848, 4.446, 7.404], [6.923, 8.059, 5.926], [3.56, 4.6, 5.15], [10.415, 5.671, 9.347], [5.146, 4.772, 11.731], [0.083, 6.417, 7.915], [1.439, 10.491, 9.328], [8.781, 2.547, 7.875], [7.247, 7.78, 10.311], [2.716, 5.473, 12.061], [10.132, 7.913, 13.566], [9.187, 1.065, 15.598], [0.452, 0.403, 5.748], [2.186, 2.588, 12.214], [10.4, 6.648, 6.304], [6.131, 1.59, 6.429], [8.843, 5.772, 9.634], [9.046, 8.022, 12.279], [1.228, 3.154, 5.353], [0.728, 2.999, 12.66], [7.602, 1.926, 6.988], [0.953, 1.858, 6.314], [4.374, 7.274, 11.259], [5.069, 4.354, 5.797], [7.585, 5.75, 11.992], [7.991, 10.278, 10.43], [7.237, 3.193, 12.19], [2.431, 1.623, 6.924], [10.278, 2.245, 7.368], [10.43, 2.642, 9.88], [6.562, 2.0, 13.079], [3.51, 1.493, 8.116], [5.62, 2.829, 5.477], [5.017, 1.381, 7.582], [7.621, 7.352, 11.837], [6.708, 4.51, 11.422], [8.871, 6.285, 5.818], [3.986, 5.72, 11.133], [0.711, 6.318, 10.58], [7.275, 6.494, 6.159], [6.44, 8.018, 12.753], [1.176, 5.897, 12.096], [2.263, 4.556, 7.414], [8.531, 4.134, 7.744], [8.922, 2.193, 9.422], [10.399, 9.663, 6.681], [6.222, 5.468, 5.404], [3.064, 0.186, 8.925], [0.977, 7.226, 12.965], [7.186, 9.444, 6.74], [7.399, 3.782, 16.837], [3.818, 10.399, 24.451], [2.477, 0.325, 14.411], [0.155, 0.448, 18.689], [9.054, 2.753, 22.45], [7.314, 7.959, 24.406], [7.32, 10.402, 24.454], [5.565, 4.0, 24.034], [5.545, 3.077, 20.369], [7.317, 1.342, 22.929], [5.578, 4.418, 18.539], [5.182, 7.014, 18.7], [3.816, 2.706, 24.401], [0.775, 1.08, 15.41], [3.82, 6.587, 22.928], [9.067, 0.223, 22.64], [2.066, 2.951, 15.254], [3.815, 5.15, 24.459], [8.898, 9.631, 18.59], [2.06, 2.746, 22.448], [0.32, 5.146, 24.463], [9.062, 8.0, 22.448], [5.569, 0.224, 22.636], [3.759, 4.092, 20.338], [7.325, 4.111, 20.181], [6.902, 0.93, 16.963], [2.024, 2.742, 20.366], [7.365, 6.95, 20.688], [7.376, 9.439, 20.559], [5.57, 9.252, 24.026], [5.563, 2.75, 22.446], [3.862, 5.646, 18.964], [7.315, 5.151, 24.463], [9.105, 2.996, 20.364], [9.566, 7.027, 14.739], [0.31, 2.704, 24.404], [9.064, 4.001, 24.038], [5.644, 8.154, 20.232], [5.569, 5.471, 22.644], [3.871, 1.568, 20.782], [7.317, 6.59, 22.934], [3.824, 6.795, 20.818], [5.652, 9.704, 18.815], [2.071, 9.249, 24.026], [0.321, 6.584, 22.931], [7.316, 0.37, 19.092], [2.075, 6.701, 18.848], [2.076, 7.996, 22.442], [7.31, 2.708, 24.406], [3.824, 7.957, 24.399], [9.069, 5.474, 22.651], [2.055, 8.071, 20.389], [3.817, 1.338, 22.926], [0.363, 5.551, 19.23], [7.87, 9.25, 15.57], [3.586, 9.309, 20.136], [0.276, 1.582, 20.749], [0.326, 7.955, 24.398], [3.427, 4.446, 17.055], [2.069, 5.468, 22.641], [9.068, 9.253, 24.031], [2.107, 1.193, 18.972], [0.324, 6.844, 20.865], [0.318, 10.396, 24.457], [9.013, 8.211, 20.263], [3.978, 0.378, 18.962], [7.248, 1.638, 20.779], [2.065, 0.22, 22.637], [0.316, 1.336, 22.931], [2.066, 4.0, 24.034], [0.634, 5.246, 16.708], [5.57, 7.999, 22.442], [3.868, 0.511, 16.784], [9.613, 8.126, 16.66], [3.91, 9.929, 15.203], [5.455, 1.816, 18.802], [5.262, 2.783, 16.593], [7.544, 6.417, 17.491], [6.445, 2.315, 14.686], [9.653, 7.073, 18.714], [3.576, 8.376, 15.829], [0.631, 2.258, 17.127], [0.548, 9.347, 19.963], [3.281, 0.682, 11.856], [7.545, 0.448, 15.323], [10.397, 9.479, 13.933], [7.441, 4.857, 18.214], [0.308, 4.128, 20.714], [0.429, 4.601, 12.752], [9.006, 1.666, 18.854], [1.672, 3.83, 16.784], [0.596, 10.1, 16.9], [0.102, 1.969, 13.743], [5.195, 1.591, 12.423], [7.656, 0.753, 13.32], [9.215, 4.416, 18.715], [1.702, 3.94, 18.731], [9.584, 0.106, 11.993]]}, "notes_on_the_results": {"known_limit": "Where our DFT code holds a lanthanide's 4f shell in the core, it uses pslibrary's PAW files with an added f projector. That projector was set by agreement with VASP, so a repeat in VASP isn't wholly independent. "}, "run_times": ["melt and quench of 2 cells with the learned potential PET-MAD, 64 runs (170 atoms): 2,576 to 5,684 s each on 4 vCPUs (AMD EPYC, Intel Xeon).", "r²SCAN relaxation in our DFT code, 128 runs (170 atoms): 158 to 1,750 s each on 16 vCPUs (AMD EPYC, Intel Xeon).", "HSE06 single point in our DFT code, 4 runs (170 atoms): 580 to 999 s each on 16 vCPUs (AMD EPYC, Intel Xeon)."]}